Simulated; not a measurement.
{"material": "amorphous Si₉₁B₉ oxynitride with 68% N", "family": "silicate glasses and oxynitrides", "design": {"base": "Si", "second": "B", "second_percent": 9, "third": null, "third_percent": 0, "fourth": null, "fourth_percent": 0, "nitrogen": 68}, "nominal_atomic_percent": {"B": 3.66, "N": 40.35, "O": 18.99, "Si": 37.01}, "method": "One cell of this glass, which learned potentials quenched from the melt and DFT then relaxed. One cell's values scatter about the glass's. Springs kept the hot anions from pairing. So fast a quench leaves more disorder than a real glass has, and the composition may really crystallise or unmix. VASP then calculated the cells in r²SCAN+rVV10 at one k-point, without spin. A cell counts as relaxed if no force is over 0.15 eV/Å. A learned potential proposes how the ions follow a strain or a field, and directions in which it slides are pinned. That can leave one cell's modulus a fifth too high. The moduli are Voigt's averages, an upper bound. Neighbours are counted within 1.32 times the cation's usual distance to its three nearest anions, and their means are over the cations. The mean bond length averages each kind of bond's median. The formation energy is from the elements' crystals and molecules, whose runs had their own cutoff and k-meshes, with no correction. The electrons' responses are plain r²SCAN's. The spectrum is of independent electrons on a finer mesh, with the empty bands raised by HSE06's shift. Tauc's line is fitted where α is 30,000 to 200,000 per cm, and no gap is given where it ends well below the cells' lowest transitions. The index is at 633 nm, from ε∞ in a finite field, with that spectrum's dispersion.", "check_against_measurements": {"summary": "Against measurements on dense films and bulk glasses of oxides and oxynitrides, this method's mean error, and its root-mean-square error in a change, were: density 1% low and 5% (45 cases); Young's modulus 18% low and 21% (29 cases); index 1% high and 3% (34 cases); dielectric constant κ 3% low and 37% (76 cases); Tauc gap 13% low and 23% (31 cases, and 1 with no value). Over amorphous materials of all sorts, they were 1% high and 2% for 50 bond lengths, and 1% high and 13% for 53 coordination numbers. No formation energy or thermal conductivity was compared.", "properties": {"density": {"bar": "met", "least_change_taken_as_resolved": "12%"}, "Young's modulus": {"bar": "missed, with an error in a change of 21% (23% among films), against a bar of 11% and 64% for predicting no change", "least_change_taken_as_resolved": "26%"}, "refractive index": {"bar": "missed, with an error in a change of 4.1% among films, against a bar of 3.5% and 19% for predicting no change", "least_change_taken_as_resolved": "7%"}, "dielectric constant κ": {"bar": "missed, with an error in a change of 37% (45% among films), against a bar of 15% and 90% for predicting no change", "least_change_taken_as_resolved": "57%"}, "Tauc gap": {"bar": "missed, with an error in a change of 23%, against a bar of 9% and 39% for predicting no change", "least_change_taken_as_resolved": "26%"}, "mean bond length": {"bar": "missed, with an error in a change of 2.7% among films, against a bar of 2% and 22% for predicting no change", "least_change_taken_as_resolved": "4%"}, "mean coordination number": {"bar": "missed, with an error in a change of 13% (15% among films), against a bar of 10% and 69% for predicting no change", "least_change_taken_as_resolved": "17%"}}}, "atoms_in_the_cell": {"B": 4, "N": 42, "O": 19, "Si": 38}, "density_g_per_cm3": 2.874, "youngs_modulus_gpa": 209.443, "mean_coordination": 3.929, "mean_bond_length_angstrom": 1.69, "formation_energy_ev_per_atom": -1.54, "static_dielectric_constant": 7.014, "refractive_index": 1.897, "tauc_gap_ev": 4.64, "bulk_modulus_gpa": 143.614, "shear_modulus_gpa": 83.315, "electronic_dielectric_constant": 3.506, "hse06_gap_between_levels_at_gamma_ev": 3.764, "failures": [], "structure_from_the_learned_potential": {"cubic_cell_side_angstrom": 10.514, "positions_angstrom": {"B": [[6.457, 8.611, 3.136], [8.269, 7.678, 1.702], [9.585, 4.378, 4.363], [2.874, 0.955, 3.744]], "N": [[7.628, 6.01, 9.542], [6.289, 1.988, 3.362], [4.052, 0.29, 4.325], [6.766, 7.59, 2.212], [3.215, 9.655, 10.001], [9.727, 10.34, 0.999], [7.283, 9.864, 3.068], [2.046, 4.096, 4.296], [10.099, 4.728, 3.07], [4.019, 7.959, 1.518], [1.467, 3.668, 1.424], [5.783, 8.203, 10.227], [5.031, 0.183, 1.346], [9.392, 8.168, 2.863], [8.898, 6.362, 1.537], [6.966, 4.592, 6.846], [1.687, 1.175, 4.517], [8.379, 8.911, 8.542], [0.186, 2.078, 6.237], [6.361, 4.988, 4.156], [8.09, 8.898, 5.561], [2.444, 3.197, 6.582], [3.064, 4.62, 10.005], [0.982, 2.94, 9.094], [7.408, 4.065, 1.658], [0.459, 9.384, 9.437], [9.884, 4.992, 5.698], [10.379, 9.971, 6.671], [7.319, 1.404, 0.946], [4.9, 3.021, 0.947], [1.38, 6.457, 2.573], [1.417, 8.963, 1.595], [3.677, 5.183, 2.354], [9.661, 4.307, 0.095], [8.36, 8.34, 0.385], [10.043, 10.331, 3.908], [5.597, 8.538, 4.308], [0.713, 5.49, 8.314], [8.923, 3.666, 7.996], [8.499, 3.431, 4.572], [2.04, 0.714, 7.983], [6.943, 3.315, 9.513]], "O": [[5.427, 5.658, 0.48], [1.96, 8.566, 7.615], [4.787, 0.822, 8.495], [7.402, 1.084, 7.968], [6.279, 6.942, 6.328], [5.968, 9.457, 7.042], [5.895, 1.322, 6.042], [1.674, 6.579, 5.988], [4.313, 5.287, 5.905], [4.363, 2.938, 4.793], [9.21, 1.562, 9.724], [2.988, 1.739, 10.391], [1.931, 7.174, 10.157], [2.986, 1.556, 2.511], [2.753, 8.491, 3.799], [3.81, 8.377, 6.03], [3.312, 6.486, 8.024], [9.713, 2.265, 1.911], [9.807, 7.318, 6.924]], "Si": [[9.121, 8.783, 6.958], [8.51, 4.049, 6.227], [5.987, 0.511, 7.411], [2.274, 5.927, 9.146], [6.584, 2.956, 0.651], [2.491, 7.788, 2.355], [5.488, 7.135, 1.136], [2.075, 3.278, 10.369], [7.338, 4.681, 8.512], [8.25, 5.191, 0.574], [1.414, 2.267, 7.549], [4.053, 1.594, 1.292], [6.538, 0.661, 2.264], [5.194, 1.593, 4.627], [2.782, 7.446, 6.827], [2.122, 4.822, 2.708], [10.304, 3.732, 1.634], [9.008, 1.299, 0.832], [5.96, 5.452, 5.661], [10.319, 4.195, 9.017], [7.388, 7.842, 9.609], [10.468, 9.561, 2.309], [3.4, 4.051, 5.438], [1.036, 9.825, 7.892], [4.209, 4.663, 0.907], [0.288, 6.07, 6.692], [1.429, 2.762, 5.181], [4.029, 9.093, 4.572], [10.171, 6.46, 2.615], [6.429, 8.452, 5.818], [0.256, 0.539, 5.313], [8.1, 2.263, 8.788], [9.375, 9.329, 10.041], [4.587, 9.239, 0.449], [3.301, 0.567, 9.096], [8.635, 9.354, 4.001], [7.094, 3.716, 3.436], [1.739, 8.786, 10.406]]}}, "structure_relaxed_by_dft": {"cubic_cell_side_angstrom": 10.499, "positions_angstrom": {"B": [[6.438, 8.593, 3.129], [8.25, 7.672, 1.698], [9.569, 4.375, 4.353], [2.868, 0.942, 3.735]], "N": [[7.619, 6.004, 9.528], [6.286, 1.99, 3.358], [4.05, 0.292, 4.32], [6.756, 7.572, 2.21], [3.208, 9.635, 9.982], [9.705, 10.316, 0.991], [7.263, 9.847, 3.066], [2.038, 4.092, 4.294], [10.083, 4.716, 3.061], [4.011, 7.952, 1.522], [1.463, 3.657, 1.429], [5.773, 8.187, 10.214], [5.027, 0.182, 1.333], [9.371, 8.16, 2.857], [8.879, 6.353, 1.538], [6.952, 4.578, 6.833], [1.682, 1.161, 4.506], [8.366, 8.894, 8.527], [0.194, 2.082, 6.225], [6.378, 5.009, 4.145], [8.069, 8.884, 5.551], [2.451, 3.201, 6.58], [3.055, 4.604, 9.994], [0.978, 2.935, 9.086], [7.392, 4.05, 1.66], [0.457, 9.365, 9.416], [9.864, 4.994, 5.691], [10.36, 9.963, 6.657], [7.304, 1.396, 0.932], [4.883, 3.014, 0.94], [1.379, 6.445, 2.58], [1.408, 8.946, 1.596], [3.674, 5.18, 2.345], [9.647, 4.298, 0.099], [8.351, 8.323, 0.381], [10.026, 10.318, 3.904], [5.586, 8.511, 4.297], [0.72, 5.479, 8.295], [8.915, 3.664, 7.985], [8.492, 3.416, 4.568], [2.04, 0.714, 7.963], [6.933, 3.312, 9.498]], "O": [[5.416, 5.65, 0.462], [1.968, 8.56, 7.596], [4.787, 0.833, 8.499], [7.4, 1.082, 7.951], [6.283, 6.934, 6.34], [5.952, 9.454, 7.033], [5.871, 1.346, 6.041], [1.68, 6.573, 5.975], [4.314, 5.293, 5.891], [4.349, 2.945, 4.768], [9.204, 1.563, 9.709], [2.982, 1.731, 10.37], [1.927, 7.156, 10.155], [2.981, 1.551, 2.5], [2.732, 8.497, 3.808], [3.834, 8.341, 6.027], [3.318, 6.48, 8.028], [9.698, 2.245, 1.917], [9.791, 7.31, 6.911]], "Si": [[9.102, 8.772, 6.943], [8.498, 4.047, 6.213], [5.976, 0.522, 7.401], [2.27, 5.911, 9.138], [6.566, 2.948, 0.648], [2.486, 7.779, 2.365], [5.476, 7.119, 1.145], [2.062, 3.265, 10.359], [7.325, 4.678, 8.499], [8.232, 5.177, 0.58], [1.414, 2.271, 7.54], [4.047, 1.586, 1.287], [6.53, 0.659, 2.26], [5.185, 1.602, 4.614], [2.79, 7.431, 6.822], [2.12, 4.811, 2.707], [10.287, 3.713, 1.637], [8.992, 1.287, 0.83], [5.963, 5.454, 5.652], [10.305, 4.195, 9.012], [7.373, 7.829, 9.592], [10.447, 9.552, 2.302], [3.396, 4.055, 5.429], [1.035, 9.812, 7.873], [4.204, 4.655, 0.899], [0.29, 6.066, 6.68], [1.445, 2.752, 5.173], [4.026, 9.08, 4.574], [10.157, 6.446, 2.605], [6.409, 8.442, 5.811], [0.252, 0.542, 5.304], [8.091, 2.263, 8.776], [9.362, 9.311, 10.02], [4.58, 9.225, 0.445], [3.294, 0.559, 9.079], [8.618, 9.342, 3.997], [7.083, 3.711, 3.433], [1.733, 8.769, 10.391]]}}, "run_times": ["melt and quench on the learned potential PET-MAD-S 1.6 (with VASP's single points, to correct its pressure), 6 runs (101 to 103 atoms): 5,969 to 8,483 s each on 4 vCPUs (AMD EPYC).", "r²SCAN+rVV10 relaxation in VASP, 6 runs (101 to 103 atoms): 183 to 389 s each on 16 vCPUs (AMD EPYC, Intel Xeon).", "r²SCAN response to a field in VASP, 4 runs (101 to 103 atoms): 426 to 1,464 s each on 16 vCPUs (AMD EPYC, Intel Xeon).", "r²SCAN+rVV10 force constants in VASP, 4 runs (101 to 103 atoms): 377 to 600 s each on 16 vCPUs (AMD EPYC, Intel Xeon).", "r²SCAN+rVV10 elastic constants in VASP, 6 runs (101 to 103 atoms): 485 to 775 s each on 16 vCPUs (AMD EPYC, Intel Xeon).", "HSE06 levels in VASP, 4 runs (101 to 103 atoms): 76 to 105 s each on 16 vCPUs (Intel Xeon).", "r²SCAN optical spectrum in VASP, 4 runs (101 to 103 atoms): 302 to 453 s each on 16 vCPUs (AMD EPYC, Intel Xeon)."]}